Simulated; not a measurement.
{"formula": "Ca6Pt5", "space_group": "Immm", "property": "Bader charges", "method": {"name": "r²SCAN, with Bader's analysis of the density", "program": "our DFT code", "known_error": "In our tests on over 100 crystals, our DFT code's and VASP's mean charges of an element differed by 0.01 e in the median, and by about 0.3 e at most, in perchlorates, where our DFT code's match a calculation with all the electrons."}, "notes": ["Sites are numbered by element in the order of the structure's list, and are given only where an element's atoms differ by 0.05 e or more.", "A Bader charge is not an oxidation state: in a salt it's usually smaller, and in an alloy it also counts how the atoms share the space.", "Our own script averages the atoms' charges, and gives any maximum of the density on a bond between two like atoms of a non-metal or metalloid to those atoms.", "Electrons between the atoms, as in an electride, count as an atom's unless the density has a maximum there.", "The values leave out spin–orbit coupling."], "structure": {"cell": {"a": 4.89, "b": 6.973, "c": 14.688}, "sites": [["Ca", "4g", 0, 0.2483, 0], ["Ca", "8l", 0, 0.2509, 0.3317], ["Pt", "2b", 0, 0.5, 0.5], ["Pt", "4i", 0, 0, 0.1662], ["Pt", "4j", 0.5, 0, 0.3337]], "relaxed_in": "r²SCAN", "starting_structure": "a calculated one from the Alexandria database"}, "values": {"mean_charges_e": {"Ca": 1.35, "Pt": -1.62}, "charges_of_unlike_sites_e": {"Pt1": -1.74, "Pt2": -1.43, "Pt3": -1.74}, "mean_basin_volumes_Å3": {"Ca": 13.7, "Pt": 33.6}}, "ground_state": {"method": "r²SCAN", "program": "our DFT code", "energy_above_hull_meV_per_atom": 38, "magnetic_order": "none"}, "run_times": {"this_property": ["Our DFT code, r²SCAN single point with Bader charges (11 atoms, 360 k-points): 36 s on 4 vCPUs (AMD EPYC)."]}}